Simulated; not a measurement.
{"formula": "Cu2MgSiSe3S", "space_group": "Cm", "property": "point defect", "of": {"defect": "Mg vacancy"}, "method": {"name": "HSE06 supercell at one k-point, with the atoms held where r²SCAN left them after a search in PBEsol, and corrected for its size", "program": "VASP 6.6.1, with our DFT code for the band gap and the permittivities, and pydefect 0.10.1 for the correction", "known_error": "This sort of defect wasn't checked systematically, but donors' levels deeper than 0.1 eV were 0.3 eV from measured ones on average, and anion vacancies' 0.5 eV."}, "notes": ["Charges from +2 to −2 were calculated, in a supercell of 48 atoms whose images lie 10.3 Å apart. There, at one mean-value k-point, away from Γ, VASP relaxed 25 defect structures with PBEsol, and then, with r²SCAN, the best at each charge that the defect held. A relaxation stops, often at its first step in the second functional, once it is predicted to gain under 4 meV more in the first or 8 meV in the second, and that gain is counted. One that runs out of steps may have up to 50 meV left. The size correction (after Kumagai and Oba) uses a static permittivity of 8.8 to 9.1 by axis.", "The remaining notes are on the crystal's structure and ground state.", "r²SCAN puts Cu's and Ag's filled d levels too high, so such a compound's gap is typically 0.6 to 1.1 eV too narrow, and can close."], "caution": "Some of these results are doubtful; see the notes after them.", "values": {"host_band_gap_eV": 2.22, "stable_charges": [0, -1, -2], "transition_levels": [{"charges": "0/-1", "above_valence_band_eV": null, "below_conduction_band_eV": null}, {"charges": "-1/-2", "above_valence_band_eV": null, "below_conduction_band_eV": null}]}, "structure": {"cell": {"a": 7.922, "b": 7.937, "c": 6.629, "beta": 126.18}, "sites": [["Cu", "4b", 0, 0.2359, 0], ["Mg", "2a", 0.4812, 0, 0.4739], ["Si", "2a", 0.9988, 0, 0.4828], ["Se", "2a", 0.6395, 0, 0.2252], ["Se", "4b", 0.1235, 0.2298, 0.7423], ["S", "2a", 0.0955, 0, 0.2384]], "relaxed_in": "r²SCAN", "starting_structure": "a calculated one from the Open Quantum Materials Database"}, "ground_state": {"method": "r²SCAN", "program": "our DFT code", "energy_above_hull_meV_per_atom": 20, "magnetic_order": "none"}, "notes_on_the_results": {"notes": ["VASP then ran HSE06 on three of the defect's structures and on the perfect cell, with the atoms held. Those are the states that were stable in r²SCAN or might become so, and the hybrid hasn't tested any other charge. The valence-band top is the perfect cell's highest level, moved by r²SCAN's step from its k-point to the true top, and the gap of 2.2 eV is HSE06's by our DFT code.", "A carrier is widely spread in the hybrid. In so small a cell its exchange with itself and the size correction then make its level too deep, so that isn't settled. In our tests such acceptors came out 0.15 to 0.35 eV deeper than measured.", "As the Fermi level rises through the gap, the defect's charge goes from 0 to −1, then −2. (0/−1) isn't settled, and came out 0.20 eV above the valence-band top and 2.01 eV below the conduction-band bottom. (−1/−2) isn't settled, and came out 0.64 eV above the valence-band top and 1.57 eV below the conduction-band bottom. No positive state was found to be stable in the gap.", "Counting from the valence-band top, the study from r²SCAN's energies, in the same gap, has (0/−1) at 0.00 eV; (−1/−2) at 0.42 eV.", "At a charge of −2, its nearest S (at first 2.48 Å away) moves about 0.05 Å inwards, and its 3 nearest Se (at first 2.59 Å away) move about 0.15 Å inwards. At a charge of −1, with one unpaired electron, its nearest S (at first 2.48 Å away) moves about 0.05 Å inwards, and its 3 nearest Se (at first 2.59 Å away) move about 0.15 Å inwards. At a charge of 0, its nearest S (at first 2.48 Å away) moves about 0.05 Å inwards, and its 3 nearest Se (at first 2.59 Å away) move about 0.15 Å inwards.", "At a charge of 0 and −1 a carrier has a wide orbital, which in so small a cell gains up to 0.13 eV too much by exchange with itself, so it may be bound that much less.", "At a charge of +2 at least one starting structure didn't settle, or rearranged the whole cell, and is left out. At a charge of 0 or above, the vacancy's holes can bond the anions around it in many ways. So further starting structures brought those anions together, or moved one towards the empty site. The most promising new structures, if any, were also relaxed in r²SCAN, and count where it finds them clearly lower. A still lower one isn't ruled out."]}, "run_times": {"this_property": ["Our DFT code, r²SCAN single point (8 atoms, 60 k-points): 13 s on 4 vCPUs (AMD EPYC).", "Our DFT code, HSE06 single point with band energies (8 atoms, 100 k-points, bands at 3 k-points): 94 s on 16 vCPUs (AMD EPYC).", "Our DFT code, r²SCAN single point with band energies (8 atoms, 5×5×5 k-mesh, bands at 4 k-points): 16 s on 4 vCPUs (AMD EPYC).", "Our DFT code, r²SCAN DFPT Γ-point phonons, permittivity and Born charges with their ground state (8 atoms, 128 k-points, further k-points of its own for the field's response): 67 s on 16 vCPUs (AMD EPYC).", "pydefect, finite-size charge corrections, 19 runs: 2 to 3 s each on 4 vCPUs, summing to 42 s.", "Its runs, timed or not, include those on the perfect crystal, and the semilocal search for the defect's structures."]}}